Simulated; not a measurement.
{"formula": "Bi10Mo3O24", "space_group": "C2", "property": "band gap", "method": {"name": "HSE06, without phonons or spin–orbit coupling, but for the values that name the coupling", "program": "dft", "known_error": "In our tests on 25 oxides of early transition metals to which it gave 2 to 4 eV, HSE06 missed the measured gap, mostly an edge of absorption, by 0.4 eV on average, and was usually too wide."}, "notes": ["HSE06's band edges were sought on its k-mesh, at points where the ground state's bands lie at or near their edges, and where its own levels pointed to a narrower gap. So a place that symmetry doesn't fix is usually taken from those bands, and is only rough.", "The change that spin–orbit coupling makes to the gap is from HSE06 made self-consistent with it.", "Coordinates of k are in the reciprocal axes of the conventional cell."], "caution": "The crystal's structure or ground state is in some doubt; see the notes after the results.", "structure": {"cell": {"a": 23.734, "b": 5.658, "c": 8.729, "beta": 95.89}, "sites": [["Bi", "4c", 0.0367, 0.0003, 0.324], ["Bi", "4c", 0.0759, 0.5, 0.5907], ["Bi", "4c", 0.1483, 0.4789, 0.2475], ["Bi", "4c", 0.1929, 0.9182, 0.5458], ["Bi", "4c", 0.2397, 0.4764, 0.8126], ["Mo", "2a", 0, 0.5169, 0], ["Mo", "4c", 0.1265, 0.9575, 0.9251], ["O", "2b", 0, 0.2047, 0.5], ["O", "2b", 0, 0.7186, 0.5], ["O", "4c", 0.0102, 0.3472, 0.8353], ["O", "4c", 0.06, 0.6987, 0.0512], ["O", "4c", 0.0757, 0.892, 0.7666], ["O", "4c", 0.1029, 0.2669, 0.405], ["O", "4c", 0.1086, 0.1364, 0.0813], ["O", "4c", 0.1084, 0.7557, 0.4247], ["O", "4c", 0.171, 0.7153, 0.9892], ["O", "4c", 0.1757, 0.1386, 0.8372], ["O", "4c", 0.1757, 0.5725, 0.6438], ["O", "4c", 0.222, 0.7493, 0.3478], ["O", "4c", 0.2231, 0.2642, 0.313]], "relaxed_in": "r²SCAN", "starting_structure": "a calculated one from the Materials Project"}, "values": {"band_gap_eV": 3.82, "gap_type": "direct", "valence_top_at": "near k = (0.73, 0, −0.52)", "conduction_bottom_at": "near k = (0.73, 0, −0.52)", "least_direct_gap_eV": 3.82, "band_gap_with_spin_orbit_eV": 3.66, "least_direct_gap_with_spin_orbit_eV": 3.66}, "ground_state": {"method": "r²SCAN", "program": "dft", "energy_above_hull_meV_per_atom": 0, "band_gap_eV": 3.04, "band_gap_with_spin_orbit_eV": 2.92, "magnetic_order": "none"}, "notes_on_the_results": {"notes": ["The remaining notes are on the crystal's structure and ground state.", "The ground state's band edges weren't searched for again with spin–orbit coupling, so its gap with that may be too wide."]}, "run_times": {"this_property": ["HSE06 single point with band energies, 2 runs (37 atoms): 53 s (6 k-points, bands at 2 k-points) and 1.7 min (15 k-points, bands at 4 k-points) on 16 vCPUs (AMD EPYC).", "HSE06+SOC single point with band energies (37 atoms, 6 k-points, bands at 2 k-points): 4.2 min on 32 vCPUs (AMD EPYC).", "Together these used 2.9 vCPU-hours."]}}